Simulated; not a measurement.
{"formula": "CuFeSe4", "space_group": "P2/m", "property": "plasma frequency and Fermi velocity", "method": {"name": "r²SCAN", "program": "The DFT code and BoltzTraP2 26.3.1", "known_error": "In our tests on 28 metals, its plasma frequencies missed the measured ones by 13% in the median and were mostly too high, most of all in the magnets Fe and FeSn, at 1.7 and 2.6 times the measured."}, "notes": ["BoltzTraP2 interpolated the bands from 475 irreducible k-points. The sums over the Fermi surface are at 300 K, without spin–orbit coupling. The plasma frequency is Drude's, unscreened. All electrons are taken to have one mean free path λ, which isn't calculated. Correlations that make electrons heavier are left out.", "These are the figures of the magnetic order that is given, and can change much with that order.", "The remaining notes are on the crystal's structure and ground state.", "Without a U, r²SCAN can turn an insulating sulfide or selenide with moments into a metal, as r²SCAN did GaV₄S₈ in our tests, though most such metals had no gap in HSE06 either.", "r²SCAN can give a metal moments that are too large, or that the real one lacks, and can choose the wrong order."], "values": {"plasma_frequency_eV": 3.6, "rms_fermi_velocity_1e5_m_per_s": 5.41, "resistivity_times_mean_free_path_1e-16_ohm_m2": 21.7, "lowest_plasma_frequency_eV": 3.18, "highest_plasma_frequency_eV": 3.93, "resistivity_times_mean_free_path_along_best_axis_1e-16_ohm_m2": 18.5, "resistivity_times_mean_free_path_along_worst_axis_1e-16_ohm_m2": 26.3, "spin_polarisation_of_current_percent": 67}, "structure": {"cell": {"a": 5.084, "b": 3.766, "c": 6.121, "beta": 90.21}, "sites": [["Cu", "1a", 0, 0, 0], ["Fe", "1h", 0.5, 0.5, 0.5], ["Se", "2m", 0.1902, 0, 0.6166], ["Se", "2n", 0.3173, 0.5, 0.1215]], "relaxed_in": "r²SCAN", "starting_structure": "a calculated one from the Open Quantum Materials Database"}, "ground_state": {"method": "r²SCAN", "program": "dft", "energy_above_hull_meV_per_atom": 53, "magnetic_order": "ferromagnetic"}, "notes_on_the_results": {"notes": ["The plasma frequency is 3.93 eV at 3° from the normal to the bc plane, 3.64 along b and 3.18 at 3° from c, with a root mean square of 3.60.", "The resistivity times λ is 18.5 × 10⁻¹⁶ Ω m² at 4° from the normal to the bc plane, 21.7 along b and 26.3 at 4° from c, with a harmonic mean of 21.7.", "The mean plasma frequency is 3.28 eV for the majority spin and 1.47 eV for the minority spin, which add in squares. In these sums the two spins have 0.24 and 0.09 states per eV and atom, with root-mean-square velocities of 5.78 and 4.26 × 10⁵ m/s. With one relaxation time, the current's spin polarisation is 67%, in favour of the majority spin."]}, "run_times": {"this_property": ["r²SCAN single point with band energies, 3 runs (6 atoms, 720 k-points, spin-polarised): from 17 s (bands at 320 k-points) to 19 s (bands at 475 k-points) on 16 vCPUs (AMD EPYC), summing to 54 s.", "BoltzTraP2, band interpolation and Boltzmann transport, 2 runs (6 atoms, 7 bands): 7 s (176 irreducible k-points) and 7 s (475 irreducible k-points) on 4 vCPUs (Intel Xeon).", "Together these used 15 vCPU-minutes."]}}